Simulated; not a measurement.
{"property": "how strain changes a hop's barrier", "host": "zinc-blende BN", "formula": "BN", "defect": "an interstitial In", "symbol": "In_i", "method": "Plane-wave PAW DFT, in a supercell of 256 sites with one k-point away from Γ, Gaussian smearing of 0.01 eV and no symmetry, at 0 K and without vibrations, dispersion or spin–orbit coupling. The starts are the lowest form and the highest saddle of the lowest path for long-range travel that a search with elastic bands had found in r²SCAN, without strain and with an older build. r²SCAN relaxed the atoms to 0.005 eV/Å without strain, and to 0.01 at each strain of the series. The saddle, to twice those forces, came from a minimum-mode search that tested its curvature and order once but not its ends, and was mostly followed by relaxations across that mode and our own Newton steps along it. HSE06 and PBEsol each moved the atoms again, without strain. Each method has its own lattice and elastic constants, and its cutoff's middle is 570 eV in r²SCAN, 510 eV in HSE06 and 510 eV in PBEsol. Each relaxed cell was searched for lower electronic states. A strained one starts from the unstrained structure and magnetic order, so another form may come lower under strain. Dipoles come from the stress less the perfect supercell's, averaged over the defect's own symmetry. Charged formation energies have Kumagai and Oba's correction, with r²SCAN's static permittivity and its slope in the strain. Their dipoles take the band edge's own slope, in place of the program's estimated offset. A barrier is a plain difference of energies.", "known_error": "This kind missed its check against measurements. The main methods missed five measured migration volumes, all small, by 93% of their mean size on average. Only one was in a host with a gap, germanium, where r²SCAN has the right sign but over twice the size. No saddle's anisotropy was checked. A migration volume can depend on the supercell's size, mostly in oxides and Ge. In r²SCAN a larger supercell changed 13 of 77 migration volumes by over 10% and 0.5 Å³, with a median of 19% among those. Ten of them were among the 32 in oxides, and two among the five in Ge.", "definitions": "Strain and stress are positive in tension. The conventional cell's a lies along x and its b in the plane of x and y, and tensors are listed as xx, yy, zz, yz, xz and xy. The elastic dipole is minus the formation energy's slope in the strain, with the atoms' chemical potentials fixed. The relaxation volume is that energy's slope in the pressure, where 1 Å³ is 6.24 meV/GPa. It's the crystal's change of volume at a fixed number of sites. An atom's listed neighbours are only its nearest, and may leave out bonds that are over about a tenth longer. A charged defect's values depend on where its electrons go, and have the Fermi level tied to the valence band's top unless they name the conduction band. Where a strain splits either edge, dipoles and slopes take its mean. The barrier is the saddle's energy over the lowest form's, which needn't lie beside it, and leaves out the defect's formation. The migration dipole is the saddle's less the mean over the lowest form's orientations, and a positive migration volume means that pressure raises the barrier. Under biaxial strain the crystal is a film on the named plane with a free face, and under uniaxial stress a bar along the named direction with free sides, both by linear elasticity. Slopes are for the printed orientation under each equivalent plane or direction. The series takes at each sign the one that lowers the energy most, as if the defect could turn, and does so for the form and the saddle separately, so it gives the easiest copy of this hop, which needn't be enough for long-range travel. The barrier's slopes hold only while a strain splits the lowest form's orientations by less than kT.", "notes": ["In its lowest form the added In has taken a site of B, and the lattice nearby has made room for the B that it ousted.", "This charge needn't be the stable one at a given Fermi level."], "host_crystal": {"space_group": "F-43m", "a_b_c_Å": {"r²SCAN": [3.61, 3.61, 3.61], "HSE06": [3.596, 3.596, 3.596], "PBEsol": [3.606, 3.606, 3.606]}, "volume_per_atom_Å3": {"r²SCAN": 5.88, "HSE06": 5.81, "PBEsol": 5.86}, "bulk_modulus_GPa": {"r²SCAN": 390, "HSE06": 404, "PBEsol": 386}, "elastic_constants_in_r²SCAN_GPa": {"C11": 823, "C12": 174, "C44": 467}, "band_gap_eV": {"r²SCAN": 5.0, "HSE06": 5.8, "PBEsol": 4.29}, "gap_under_pressure_meV_per_GPa": {"r²SCAN": 3.3, "HSE06": 3.3, "PBEsol": 2.7}}, "lowest_form": {"charge": 1, "net_spin_μB": 0, "structure_in_r²SCAN": {"point_group_within_0.04_Å": "m", "in_words": "One In has 4 N at 1.93 to 1.94 Å, and lies on a site of B, which in the perfect crystal has 4 neighbours at a mean 1.56 Å. One B lies between the sites, with 2 N at 1.36 to 1.40 Å and 1 B at 1.45 Å. One B lies between the sites, with 2 N at 1.43 Å and 1 B at 1.45 Å. A site of B, which in the perfect crystal has 4 neighbours at a mean 1.56 Å, is empty, with 4 N at 1.69 to 1.92 Å from its middle. The host's other largest moves are N by 0.51 Å, N by 0.37 Å, N by 0.35 Å and N by 0.35 Å.", "nearest_atoms_Å": ["In 1.34 -0.01 1.34", "B -0.55 -0.72 -0.55", "B -0.41 0.72 -0.41", "N -1.45 -1.18 -1.45", "N 0.34 -1.34 0.34", "N -1.31 1.13 0.62", "N 0.62 1.13 -1.31", "N 2.51 1.13 0.32", "N 0.32 1.13 2.51", "N 2.48 -1.08 2.48"]}, "elastic_dipole_eV": {"r²SCAN": [56.4, 84.9, 56.4, 8.0, -1.3, 8.0], "HSE06": [57.2, 84.9, 57.2, 8.3, -1.1, 8.3], "PBEsol": [54.8, 80.6, 54.8, 8.3, -1.4, 8.3]}, "relaxation_volume_Å3": {"r²SCAN": 27.0, "HSE06": 26.3, "PBEsol": 26.3}, "relaxation_volume_with_the_Fermi_level_at_the_conduction_band_Å3": {"r²SCAN": 27.6, "HSE06": 26.9, "PBEsol": 26.7}}, "saddle": {"charge": 1, "net_spin_μB": 0, "structure_in_r²SCAN": {"point_group_within_0.04_Å": "1", "in_words": "One In lies between the sites, with 5 N at 1.90 to 2.23 Å, 4 B at 2.10 to 2.26 Å and 1 B at 2.46 Å. One B lies between the sites, with 2 N at 1.45 to 1.53 Å, 1 B at 1.64 Å and 2 B at 1.80 to 1.85 Å. One B lies between the sites, with 2 N at 1.36 to 1.37 Å and 1 B at 1.81 Å. A site of B, which in the perfect crystal has 4 neighbours at a mean 1.56 Å, is empty, with 2 N at 1.71 to 1.78 Å, 1 N at 1.93 Å and 1 N at 2.11 Å from its middle. A site of B, which in the perfect crystal has 4 neighbours at a mean 1.56 Å, is empty, with 4 N at 1.65 to 1.82 Å from its middle. The host's other largest moves are B by 0.65 Å, N by 0.61 Å, N by 0.37 Å and B by 0.32 Å.", "nearest_atoms_Å": ["B -0.64 -0.23 -1.74", "In -0.41 0.58 0.27", "B 1.29 -0.76 0.93", "N 1.78 -0.81 2.20", "N 0.11 -1.24 0.41", "N -2.00 -0.74 -1.67", "N -0.05 1.19 -1.75", "B 0.39 -1.32 -1.06", "N 1.76 1.08 0.18", "B -1.12 -1.77 -2.54", "B 2.77 -1.77 1.21", "N -0.28 1.26 2.21", "B 0.94 0.27 -2.56", "N -2.16 1.32 0.45", "B -1.20 2.20 1.37", "B 0.88 2.09 -0.70"]}, "Bader_charges_and_volumes_in_r²SCAN": "In +1.79 e and 8.9 Å³; B +1.01 e and 3.4 Å³; B +2.17 e and 1.8 Å³", "elastic_dipole_eV": {"r²SCAN": [65.4, 66.0, 71.7, -5.1, -3.2, -20.9], "HSE06": [66.5, 65.3, 70.9, -5.3, -2.5, -20.9], "PBEsol": [63.2, 62.7, 68.4, -4.8, -2.4, -20.1]}, "relaxation_volume_Å3": {"r²SCAN": 27.8, "HSE06": 26.8, "PBEsol": 26.9}, "relaxation_volume_with_the_Fermi_level_at_the_conduction_band_Å3": {"r²SCAN": 28.3, "HSE06": 27.3, "PBEsol": 27.3}}, "hop": {"largest_moves_between_its_ends": "B by (0.7, -1.8, -1.5) Å, In by (-1.6, -0.3, -1.6) Å and B by (-0.3, 1.9, 0.3) Å", "barrier_eV": {"r²SCAN": 6.38, "HSE06": 6.45, "PBEsol": 5.99}, "migration_dipole_eV": {"r²SCAN": [-0.6, 0.1, 5.8, -5.1, -3.2, -20.9], "HSE06": [0.1, -1.1, 4.5, -5.3, -2.5, -20.9], "PBEsol": [-0.2, -0.7, 5.0, -4.8, -2.4, -20.1]}, "migration_volume_Å3": {"r²SCAN": 0.7, "HSE06": 0.5, "PBEsol": 0.6}, "slopes_of_the_barrier": {"meV_per_%_of_biaxial_strain": {"(0 0 1)": {"r²SCAN": 29, "HSE06": 30, "PBEsol": 32}, "(0 1 0)": {"r²SCAN": -52, "HSE06": -51, "PBEsol": -52}, "(1 0 0)": {"r²SCAN": -61, "HSE06": -33, "PBEsol": -44}}, "meV_per_%_of_strain_under_uniaxial_stress": {"[1 1 0]": {"r²SCAN": 223, "HSE06": 223, "PBEsol": 215}, "[1 -1 0]": {"r²SCAN": -193, "HSE06": -192, "PBEsol": -183}, "[1 0 -1]": {"r²SCAN": -58, "HSE06": -50, "PBEsol": -49}, "[0 1 1]": {"r²SCAN": 20, "HSE06": 36, "PBEsol": 25}, "[0 1 -1]": {"r²SCAN": -81, "HSE06": -69, "PBEsol": -69}, "[1 0 1]": {"r²SCAN": 6, "HSE06": -2, "PBEsol": -3}}}, "classical_rates_with_an_assumed_prefactor_of_1e13_per_s": {"at_400_°C": {"log10_of_hops_per_s": {"r²SCAN": -34.7, "HSE06": -35.3, "PBEsol": -31.8}, "factor_at_1_GPa_of_pressure": {"r²SCAN": 0.92, "HSE06": 0.95, "PBEsol": 0.94}, "range_of_the_methods_in_decades": 3.5}}}, "agreement_of_the_methods": "Each of the defect's volumes and slopes has 3 methods. Of the 13 that aren't close to zero, they agree on every sign, and their range is a median 5% of the largest size.", "series_in_r²SCAN": {"hydrostatic_pressure": {"volume_change_%": [-1.5, 0.0, 1.5], "pressure_GPa": [6.04, 0.0, -5.69], "lowest_form": {"mean_distance_from_In_to_its_4_nearest_N_Å": [1.924, 1.932, 1.941]}, "saddle": {"mean_distance_from_In_to_its_3_nearest_N_Å": [1.946, 1.955, 1.963]}, "barrier_eV": [6.399, 6.375, 6.346]}, "biaxial_strain_on_(0 0 1)_unless_another_is_named": {"strain_%": [-2.0, -1.0, 0.0, 1.0, 2.0], "stress_GPa": [-19.91, -9.59, 0.0, 8.9, 17.17], "volume_change_per_unit_strain": 1.58, "lowest_form": {"plane": ["(0 1 0)", "(0 1 0)", null, "(0 0 1)", "(0 0 1)"], "mean_distance_from_In_to_its_4_nearest_N_Å": [1.916, 1.924, 1.932, 1.941, 1.95]}, "saddle": {"plane": ["(0 0 1)", "(0 0 1)", null, "(1 0 0)", "(1 0 0)"], "mean_distance_from_In_to_its_3_nearest_N_Å": [1.935, 1.945, 1.955, 1.964, 1.972]}, "barrier_eV": [6.868, 6.619, 6.375, 6.438, 6.47]}, "uniaxial_stress_along_[1 1 0]_unless_another_is_named": {"strain_%": [-1.0, 0.0, 1.0], "stress_GPa": [-9.6, 0.0, 8.99], "volume_change_per_unit_strain": 0.79, "lowest_form": {"direction": ["[1 0 1]", null, "[1 1 0]"], "mean_distance_from_In_to_its_4_nearest_N_Å": [1.928, 1.932, 1.938]}, "saddle": {"direction": ["[1 1 0]", null, "[1 -1 0]"], "mean_distance_from_In_to_its_3_nearest_N_Å": [1.947, 1.955, 1.956]}, "barrier_eV": [6.291, 6.375, 6.342]}}, "run_times": ["r²SCAN relaxation and search for lower states of the perfect supercell, in the DFT code (256 atoms): 100 s on 8 vCPUs (AMD EPYC).", "r²SCAN relaxation and search for lower states, in the DFT code (257 atoms): 183 s on 8 vCPUs (AMD EPYC 9755).", "r²SCAN relaxations and searches for lower states under strain of the perfect supercell, in the DFT code, 7 runs (256 atoms): 153 to 431 s each on 8 vCPUs (AMD EPYC).", "r²SCAN relaxations and searches for lower states under strain, in the DFT code (257 atoms): 1,351 s on 8 vCPUs (AMD EPYC 9755).", "r²SCAN saddle search and search for lower states, in the DFT code (257 atoms): 759 s on 8 vCPUs (AMD EPYC 9755).", "r²SCAN saddle searches and searches for lower states under strain, in the DFT code (257 atoms): 1,525 s on 8 vCPUs (AMD EPYC 9755).", "HSE06 relaxation and search for lower states of the perfect supercell, in the DFT code (256 atoms): 29 s on one H200.", "HSE06 relaxation and search for lower states, in the DFT code (257 atoms): 28 s on one H100.", "HSE06 saddle search and search for lower states, in the DFT code (257 atoms): 38 s on one H100.", "PBEsol relaxation and search for lower states of the perfect supercell, in the DFT code (256 atoms): 63 s on 8 vCPUs (AMD EPYC).", "PBEsol relaxation and search for lower states, in the DFT code (257 atoms): 101 s on 8 vCPUs (AMD EPYC 9755).", "PBEsol saddle search and search for lower states, in the DFT code (257 atoms): 117 s on 8 vCPUs (AMD EPYC 9755)."]}